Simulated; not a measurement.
{"formula": "CaGaGe", "space_group": "Imm2", "property": "orbital make-up of the electronic states", "method": {"name": "r²SCAN, with Löwdin's projections of the states", "program": "our DFT code", "known_error": "In our tests on 61 crystals, our DFT code and VASP agreed within 0.05 eV on a centre and 1 point on a share nine times in ten, but another choice of orbitals often changes a share by 10 to 60% of itself, and typically moves a centre by 0.1 eV, or by 0.3 for an early metal's d and 0.7 for a metal's p."}, "notes": ["Our DFT code projects the states on free atoms' orbitals, made orthogonal by Löwdin's method, and our own script averages over energy, so counts and shares are approximate.", "A shell's centre is the mean energy of the middle 80% of its filled states, over all its element's atoms, and its marks are the means around their 10% and 90% points. Its count includes its share of the bonds, so a formally empty shell has one too.", "Energies are from the Fermi level, and states are counted down to −17 eV. A shell may have gaps between its marks, so its centre is a mean and needn't be a level. Weight in a distant band can pull a mark far out, and the centre too.", "Densities of states are of both spins, and are converged to about 5%, except beside narrow peaks and in dips. Those at the Fermi level are averaged over about 0.1 eV, so beside a steep edge they take in its tail.", "The rest of the states lies in shells that aren't named, such as most elements' outer s, or in no orbital, as between the atoms. Most metals' empty p shells aren't projected on, so their neighbours' counts and shares take in part of that weight.", "The empty d shell of Ca is projected on for the shares, and not for the counts.", "The d shell of Ca is wide enough to take in part of the neighbours' states, so its weight at the Fermi level can be too high."], "structure": {"cell": {"a": 4.189, "b": 8.726, "c": 7.287}, "sites": [["Ca", "2a", 0, 0, 0], ["Ca", "2b", 0, 0.5, 0.0293], ["Ga", "4d", 0, 0.2033, 0.3421], ["Ge", "4d", 0, 0.2435, 0.6764]], "relaxed_in": "r²SCAN", "starting_structure": "a calculated one from the Alexandria database"}, "values": {"filled_shells": {"Ga 4s": {"electrons_per_atom": 1.2, "centre_eV": -7.55, "lower_mark_eV": -10.9, "upper_mark_eV": -3.1}, "Ga 4p": {"electrons_per_atom": 2.5, "centre_eV": -3.85, "lower_mark_eV": -9.6, "upper_mark_eV": -1.2}, "Ge 4s": {"electrons_per_atom": 1.3, "centre_eV": -9.45, "lower_mark_eV": -11.2, "upper_mark_eV": -4.8}, "Ge 4p": {"electrons_per_atom": 3.4, "centre_eV": -3.3, "lower_mark_eV": -7.2, "upper_mark_eV": -1.2}}, "states_at_the_fermi_level_per_eV_per_atom": 0.25, "mean_states_per_eV_per_atom_in_ranges_from_the_fermi_level": {"−1.5 to 0 eV": 0.25, "−0.3 to 0 eV": 0.2, "0 to 0.3 eV": 0.3, "0 to 1.5 eV": 0.44}, "shares_at_the_fermi_level_percent": {"Ca 3d": 39, "Ga 4p": 24, "Ge 4p": 17, "Ga 4s": 8, "Ge 4s": 5, "the rest": 7}, "states_at_the_fermi_level_per_eV_per_atom_of_its_element": {"Ca 3d": 0.29, "Ga 4s": 0.058, "Ga 4p": 0.18, "Ge 4s": 0.039, "Ge 4p": 0.13}}, "ground_state": {"method": "r²SCAN", "program": "our DFT code", "energy_above_hull_meV_per_atom": 43, "magnetic_order": "none"}, "notes_on_the_results": {"notes": ["Within 1.5 eV of the Fermi level the density of states, per eV and atom and averaged over about 0.1 eV, is highest (0.58) at the upper end of that range. Within 1.5 eV of the Fermi level it is lowest (0.14) at −0.65 eV.", "The remaining notes are on the crystal's structure and ground state.", "The crystal lies 43 meV per atom above another structure of this formula, a measured one (COD 1539877) in space group P6_3/mmc."]}, "run_times": {"this_property": ["Our DFT code, r²SCAN single point with density of states, 2 runs (6 atoms, 10×10×10 k-mesh, 18×18×18 k-mesh for the density of states): 33 to 69 s each on 16 vCPUs.", "Of these, the runs added for the analysis of the shells (methods run: r²SCAN) used 18 vCPU-minutes.", "Of these, the runs added for the analysis of the Fermi level (methods run: r²SCAN) used 8.8 vCPU-minutes.", "A calculation may also rest on runs that weren't added for it."]}}